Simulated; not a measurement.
{"formula": "CsPb2PuO6", "space_group": "R3", "property": "electric field gradients and quadrupole couplings", "method": {"name": "r²SCAN+U (U = 1 eV on Pu)", "program": "dft", "known_error": "In our tests on 74 crystals, none a known magnet or with a U, 83 quadrupole couplings lay typically 10% from the measured ones, but small ones can be far off, and in four salts with nearly degenerate d orbitals Fe's Mössbauer splittings were mostly 1.6 to 3 times too large."}, "notes": ["The gradients are for atoms at rest. Vzz is the tensor's principal value of largest size. A coupling is the size of eQVzz/h, for the isotope's tabulated quadrupole moment Q (Stone, IAEA, INDC(NDS)-0833, 2021). A site's number counts its element's sites in the structure's order.", "Spin–orbit coupling is left out, which can move the gradients at and beside Pb and Pu. In our tests it moved some heavy elements' by next to nothing, and Bi's in Bi₂Se₃ by over half.", "We haven't compared a gradient at Pb1 and Pb2 with measurement, so the known error doesn't cover it.", "The gradients are those of the magnetic state, whose order, uneven filling of the orbitals or slight distortion can give a site a gradient or an asymmetry that the structure's symmetry forbids. Where it makes a site's atoms differ, the largest is given. An NQR line leaves out the hyperfine field of that order, which would split it.", "The remaining notes are on the crystal's structure and ground state.", "With spin–orbit coupling a gap in r²SCAN+U is usually too narrow, so it needn't be nearer the real one than the gap without.", "r²SCAN+U can choose the wrong magnetic order, or give one to a crystal that really has none."], "caution": "Some of these results are doubtful; see the notes after them.", "values": {"sites": {"Cs": {"Vzz_1e21_V_per_m2": 11.2, "asymmetry": 0.0, "isotope": "133Cs", "quadrupole_coupling_size_MHz": 0.933, "highest_NQR_line_MHz": 0.2}, "Pb1": {"Vzz_1e21_V_per_m2": -15.5, "asymmetry": 0.0}, "Pb2": {"Vzz_1e21_V_per_m2": -12.9, "asymmetry": 0.01}, "Pu": {"Vzz_1e21_V_per_m2": null}, "O1": {"Vzz_1e21_V_per_m2": 6.95, "asymmetry": 0.19, "Vzz_axis": "towards a neighbouring Pu", "isotope": "17O", "quadrupole_coupling_size_MHz": 4.3, "highest_NQR_line_MHz": 1.28}, "O2": {"Vzz_1e21_V_per_m2": 4.86, "asymmetry": 0.93, "Vzz_axis": "at 18° to its shortest bond (to Pu)", "isotope": "17O", "quadrupole_coupling_size_MHz": 3.01, "highest_NQR_line_MHz": 0.806}}}, "structure": {"cell": {"a": 6.123, "c": 18.517}, "sites": [["Cs", "3a", 0, 0, 0], ["Pb", "3a", 0, 0, 0.2176], ["Pb", "3a", 0, 0, 0.766], ["Pu", "3a", 0, 0, 0.5575], ["O", "9b", 0.0213, 0.4568, 0.1649], ["O", "9b", 0.1445, 0.7838, 0.2871]], "relaxed_in": "r²SCAN+U (U = 1 eV on Pu)", "starting_structure": "a calculated one from the Alexandria database"}, "ground_state": {"method": "r²SCAN+U", "program": "dft", "energy_above_hull_meV_per_atom": 157, "magnetic_order": "antiferromagnetic"}, "notes_on_the_results": {"notes": ["In 10²¹ V/m², Vzz comes out as +12.3 (asymmetry 0.01) at Pu. That isn't given as a value, since the f shell may be partly filled, and this calculation can't be relied on for which of its orbitals are filled.", "By Löwdin's projections, O1's p orbital along the axis of Vzz holds 1.45 electrons, and the two across it 1.66 each on average; O2's p orbital along the axis of Vzz holds 1.48 electrons, and the two across it 1.62 each on average. These counts move charge from anions to cations, so they compare only between sites with like neighbours, and to about 0.03 electron. In our tests such counts followed large changes of a gradient, but not always those of about 10%.", "Where the asymmetry is near 1, Vzz's sign and axis say little.", "The remaining notes are on the crystal's structure and ground state.", "The ground state's moments on plutonium are the spins alone, without the orbital moments that spin–orbit coupling brings. The real moments on plutonium, and their order, may be quite different, or they may vanish.", "The electrons with a U may settle in several states, and this is the lowest that a search found in this cell."]}, "run_times": {"this_property": ["r²SCAN+U single point with electric field gradients (20 atoms, 100 k-points, spin-polarised): 1.9 min on 16 vCPUs (Intel Xeon).", "r²SCAN+U single point (20 atoms, 100 k-points, spin-polarised): 80 s on 16 vCPUs (AMD EPYC).", "Together these used 52 vCPU-minutes."]}}